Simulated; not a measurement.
{"material": "ZrO2 with La on 6.25% of the cation sites and compensating vacancies on 1.56% of the O sites, with the dopants filling adjacent cation planes in turn, normal to the polar phase's c axis, stress-free", "wanted": "its permittivity, stiffness and piezoelectric constants", "series": ["ZrO2 with 2 La on cation sites and 1 anion vacancy, in a cell of 32 formula units, stress-free: the dopants' arrangement changes", "ZrO2 with 2 X on cation sites and 1 anion vacancy, in a cell of 32 formula units, with the dopants filling adjacent cation planes in turn, normal to the polar phase's c axis, stress-free: the element X changes", "ZrO2 with 2n La on cation sites and n anion vacancies, in a cell of 32 formula units, with the dopants filling adjacent cation planes in turn, normal to the polar phase's c axis, stress-free: the number n changes"], "method": "Plane-wave PAW DFT in our DFT code, at 0 K, in a neutral periodic cell of 32 formula units, Zr30La2O63, with a smooth cutoff centred at 570 eV (510 in HSE06). Structures were searched with the learned potential PET-MAD, and relaxed on the forces of r²SCAN+rVV10. Vacancies and guest anions are on the lowest sites that a search of each stress-free phase found. The search for the tetragonal phase leans against forms in which Hf and Zr lose their eighth bond, so such a form can lie lower. The cell's edges are relaxed and its angles held, but for the monoclinic one. Values in r²SCAN, PBEsol, LDA and HSE06 are each relaxed again in that functional, on its own lattice. Gaps are between the last filled and the first empty level on four k-points that include Γ, after a search for lower electronic states. Optical permittivities and Born charges are by perturbation theory, on k-points that our DFT code refines. The ions' harmonic response, the stiffness and the Berry phases are by finite differences on the k-point (¼, ¼, ¼), and in HSE06 on those four points.", "definitions": "Permittivities are relative and at fixed strain, stiffnesses are at fixed field, and piezoelectric constants are the proper ones. All are those of one domain, with no part from moving walls, hopping defects or a change of phase. Axes 1, 2 and 3 are x, y and z, which lie along or near each cell's a, b and c. In the polar phase a is the long axis, and c points along the polarisation as counted from the fluorite structure. The tetragonal phase has a cell like the fluorite's, and its fourfold axis is that of its largest shift, which is usually a. d33f is along c, with the plane across it clamped. A mean is a third of the trace. The effective polar frequency is that at which one vibration with all the Born charges' strength would give the ions' part of the permittivity. The shifts are means along axis 3, for a field or a strain along it, and linearity is tested only there. Coordinations are Hoppe's effective ones.", "known_errors": ["Mean errors of r²SCAN+rVV10 against measurements at room temperature, with marks that were set beforehand: monoclinic and polar fluorites' static permittivity, 17% on 4 values (mark 25%); bulk yttria-stabilised zirconia's static permittivity, 21% on 4 values (mark 20%) and 44% on 1 change with doping, which misses; doped tetragonal and cubic films' static permittivity, 41% on 6 values (mark 25%), which misses; yttria-stabilised zirconia's optical permittivity, 9% on 1 value (mark 10%).", "For HfO2 and its alloys alone, the sizes were off by these amounts: static permittivity −31 to +145% (8 values).", "For ZrO2 and its alloys alone, the sizes were off by these amounts: static permittivity −11 to +27% (6 values); optical permittivity +9% (1 value).", "Laboratories differ by up to about half on these permittivities. Stiffnesses, piezoelectric constants, strained films and uncompensated vacancies weren't checked against measurements.", "Against denser k-meshes, in one or two doped cells, the semilocal permittivities, stiffnesses and e33 moved by 0.2% at most, and the shears' e by under 2%, but the one k-point splits tetragonal HfO2's two equal principal values by up to 6%.", "In 16 polar cells VASP, along our DFT code's patterns of shifts, differed on average by 2.9% in the ions' part of ε33, 3.7% in e33 and 0.6% in C33.", "In 3 doped hafnias, the standard deviation between two or three quasi-random arrangements was 0 to 2% in the monoclinic phase's mean static permittivity, 1 to 5% in the polar one's, 18 to 39% in the tetragonal one's and 7 to 43% in e33.", "In 5 doped zirconias, the standard deviation between two or three quasi-random arrangements was 0 to 1% in the monoclinic phase's mean static permittivity, 1 to 10% in the polar one's, 2 to 7% in the tetragonal one's and 3 to 32% in e33."], "phases": {"polar orthorhombic (Pca2₁)": {"mean_static_permittivity": {"r²SCAN+rVV10": 26.4, "r²SCAN": 27.4, "PBEsol": 27.9, "LDA": 26.1, "HSE06": 26.6}, "static_permittivity_11_22_33": {"r²SCAN+rVV10": [23.3, 27.1, 28.7], "r²SCAN": [23.5, 28.6, 30.2], "PBEsol": [24.5, 29.2, 30.0], "LDA": [23.1, 26.9, 28.2], "HSE06": [22.4, 27.8, 29.8]}, "mean_optical_permittivity": {"r²SCAN+rVV10": 5.02, "r²SCAN": 4.99, "PBEsol": 5.47, "LDA": 5.46, "HSE06": 4.64}, "e33_C_per_m2": {"r²SCAN+rVV10": -1.8, "r²SCAN": -1.62, "PBEsol": -1.68, "LDA": -1.98, "HSE06": -1.48}, "e31_C_per_m2": {"r²SCAN+rVV10": -1.54, "r²SCAN": -1.83, "PBEsol": -1.38, "LDA": -0.97, "HSE06": -1.94}, "e32_C_per_m2": {"r²SCAN+rVV10": -2.28, "r²SCAN": -2.24, "PBEsol": -2.14, "LDA": -2.15, "HSE06": -2.07}, "e15_C_per_m2": {"r²SCAN+rVV10": -0.26, "r²SCAN": -0.26, "PBEsol": -0.22, "LDA": -0.15, "HSE06": -0.25}, "e24_C_per_m2": {"r²SCAN+rVV10": 0.68, "r²SCAN": 0.74, "PBEsol": 0.76, "LDA": 0.75, "HSE06": 0.71}, "d33_pm_per_V": {"r²SCAN+rVV10": -3.6, "r²SCAN": -2.4, "PBEsol": -3.2, "LDA": -4.8, "HSE06": -1.9}, "d31_pm_per_V": {"r²SCAN+rVV10": -1.4, "r²SCAN": -3.2, "PBEsol": -1.1, "LDA": 1.2, "HSE06": -4.2}, "d32_pm_per_V": {"r²SCAN+rVV10": -5.1, "r²SCAN": -4.6, "PBEsol": -4.9, "LDA": -5.2, "HSE06": -3.6}, "d15_pm_per_V": {"r²SCAN+rVV10": -3.3, "r²SCAN": -3.5, "PBEsol": -2.9, "LDA": -1.8, "HSE06": -3.5}, "d24_pm_per_V": {"r²SCAN+rVV10": 8.6, "r²SCAN": 9.7, "PBEsol": 10.6, "LDA": 9.7, "HSE06": 9.0}, "d33f_pm_per_V": {"r²SCAN+rVV10": -5.56, "r²SCAN": -4.79, "PBEsol": -5.17, "LDA": -6.03, "HSE06": -4.13}, "C11_C22_C33_GPa": {"r²SCAN+rVV10": [345, 342, 325], "r²SCAN": [321, 351, 340], "PBEsol": [334, 342, 327], "LDA": [369, 355, 330], "HSE06": [315, 374, 364]}, "C23_C13_C12_GPa": {"r²SCAN+rVV10": [100, 105, 136], "r²SCAN": [109, 98, 126], "PBEsol": [108, 108, 137], "LDA": [110, 125, 157], "HSE06": [119, 95, 124]}, "C44_C55_C66_GPa": {"r²SCAN+rVV10": [80, 80, 111], "r²SCAN": [77, 74, 105], "PBEsol": [73, 75, 105], "LDA": [78, 83, 113], "HSE06": [78, 72, 105]}, "Hill_bulk_and_shear_moduli_GPa": {"r²SCAN+rVV10": [188, 97], "r²SCAN": [186, 95], "PBEsol": [190, 92], "LDA": [203, 97], "HSE06": [191, 96]}, "gap_eV": {"r²SCAN+rVV10": 3.93, "r²SCAN": 4.0, "PBEsol": 3.51, "LDA": 3.48, "HSE06": 5.15}, "lattice_constants_A": {"r²SCAN+rVV10": [5.285, 5.101, 5.123], "r²SCAN": [5.3, 5.115, 5.139], "PBEsol": [5.268, 5.092, 5.112], "LDA": [5.224, 5.057, 5.071], "HSE06": [5.283, 5.101, 5.126]}, "what_explains_them_in_r²SCAN+rVV10": {"volume_per_cation_site_A3": 34.53, "density_g_per_cm3": 6.046, "by_element": {"La": {"coordination": 6.4, "bond_A": 2.389, "bader_charge_e": 2.13, "mean_born_charge_e": 4.27, "shift_against_O_pm_per_MV_per_cm": 1.24, "shift_against_O_pm_per_percent_of_strain": -2.03}, "Zr": {"coordination": 6.6, "bond_A": 2.145, "bader_charge_e": 2.69, "mean_born_charge_e": 5.36, "shift_against_O_pm_per_MV_per_cm": 1.01, "shift_against_O_pm_per_percent_of_strain": -1.25}, "O": {"coordination": 3.3, "bond_A": 2.15, "bader_charge_e": -1.35, "mean_born_charge_e": -2.69}}, "largest_shear_stress_that_the_held_shape_leaves_GPa": 0.6, "anions'_mean_polar_shift_A": 0.266, "vacancies'_and_guest_anions'_sites": [{"what": "anion vacancy", "bonded_sites": ["La", "La", "Zr"], "nearest_dopant_A": 2.0}], "effective_polar_frequency_per_cm": 291, "ions'_part_of_the_permittivity_33": {"linear": 23.8, "between fields of ±1 MV/cm": 23.8}, "with_the_ions_clamped": {"e33_C_per_m2": 0.59, "C33_GPa": 399}, "ions'_part_of_e33_C_per_m2": {"linear": -2.39, "between strains of ±0.5%": -2.38}}}, "tetragonal (P4₂/nmc)": {"mean_static_permittivity": {"r²SCAN+rVV10": 41.4, "r²SCAN": 48.7, "PBEsol": 43.2, "LDA": 34.9, "HSE06": 45.3}, "static_permittivity's_principal_values": {"r²SCAN+rVV10": [21.7, 49.3, 53.1], "r²SCAN": [21.4, 58.2, 66.5], "PBEsol": [23.6, 50.7, 55.2], "LDA": [25.5, 36.5, 42.6], "HSE06": [21.7, 53.2, 61.1]}, "mean_optical_permittivity": {"r²SCAN+rVV10": 5.06, "r²SCAN": 5.03, "PBEsol": 5.54, "LDA": 5.55, "HSE06": 4.69}, "Hill_bulk_and_shear_moduli_GPa": {"r²SCAN+rVV10": [187, 74]}, "gap_eV": {"r²SCAN+rVV10": 4.42, "r²SCAN": 4.43, "PBEsol": 3.88, "LDA": 3.87, "HSE06": 5.59}, "lattice_constants_A": {"r²SCAN+rVV10": [5.206, 5.123, 5.119], "r²SCAN": [5.233, 5.133, 5.13], "PBEsol": [5.18, 5.111, 5.106], "LDA": [5.111, 5.078, 5.068], "HSE06": [5.208, 5.116, 5.113]}, "share_of_Hf_and_Zr_with_eight_bonds_of_those_that_vacancies_allow": {"r²SCAN+rVV10": 0.91, "r²SCAN": 0.91, "PBEsol": 0.91, "LDA": 0.91, "HSE06": 0.91}, "what_explains_them_in_r²SCAN+rVV10": {"volume_per_cation_site_A3": 34.13, "density_g_per_cm3": 6.115, "by_element": {"La": {"coordination": 7.6, "bond_A": 2.423, "bader_charge_e": 2.14, "mean_born_charge_e": 4.25, "shift_against_O_pm_per_MV_per_cm": 1.39}, "Zr": {"coordination": 6.7, "bond_A": 2.157, "bader_charge_e": 2.69, "mean_born_charge_e": 5.43, "shift_against_O_pm_per_MV_per_cm": 1.84}, "O": {"coordination": 3.4, "bond_A": 2.166, "bader_charge_e": -1.35, "mean_born_charge_e": -2.72}}, "largest_shear_stress_that_the_held_shape_leaves_GPa": 0.7, "anions'_mean_tetragonal_shift_along_a_b_c_A": [0.22, 0.07, 0.01], "vacancies'_and_guest_anions'_sites": [{"what": "anion vacancy", "bonded_sites": ["Zr", "Zr", "Zr", "Zr"], "nearest_dopant_A": 4.2}], "effective_polar_frequency_per_cm": 225, "ions'_part_of_the_permittivity_33": {"linear": 45.6, "between fields of ±1 MV/cm": 45.6}}}, "monoclinic (P2₁/c)": {"mean_static_permittivity": {"r²SCAN+rVV10": 20.3, "r²SCAN": 20.8, "PBEsol": 21.2, "LDA": 19.9, "HSE06": 20.2}, "static_permittivity's_principal_values": {"r²SCAN+rVV10": [16.9, 21.2, 22.8], "r²SCAN": [17.4, 21.7, 23.4], "PBEsol": [17.6, 22.0, 23.9], "LDA": [16.6, 20.7, 22.5], "HSE06": [17.5, 20.3, 22.8]}, "mean_optical_permittivity": {"r²SCAN+rVV10": 4.86, "r²SCAN": 4.81, "PBEsol": 5.26, "LDA": 5.27, "HSE06": 4.46}, "Hill_bulk_and_shear_moduli_GPa": {"r²SCAN+rVV10": [150, 85]}, "gap_eV": {"r²SCAN+rVV10": 3.91, "r²SCAN": 4.0, "PBEsol": 3.52, "LDA": 3.46, "HSE06": 5.14}, "lattice_constants_A": {"r²SCAN+rVV10": [5.311, 5.17, 5.26], "r²SCAN": [5.359, 5.198, 5.255], "PBEsol": [5.322, 5.172, 5.239], "LDA": [5.258, 5.126, 5.21], "HSE06": [5.362, 5.196, 5.222]}, "what_explains_them_in_r²SCAN+rVV10": {"angles_deg": [90.0, 90.0, 99.2], "volume_per_cation_site_A3": 35.64, "density_g_per_cm3": 5.856, "by_element": {"La": {"coordination": 5.8, "bond_A": 2.328, "bader_charge_e": 2.09, "mean_born_charge_e": 4.35, "shift_against_O_pm_per_MV_per_cm": 0.73}, "Zr": {"coordination": 6.7, "bond_A": 2.145, "bader_charge_e": 2.68, "mean_born_charge_e": 5.28, "shift_against_O_pm_per_MV_per_cm": 0.6}, "O": {"coordination": 3.4, "bond_A": 2.151, "bader_charge_e": -1.34, "mean_born_charge_e": -2.65}}, "largest_shear_stress_that_the_held_shape_leaves_GPa": 0.4, "vacancies'_and_guest_anions'_sites": [{"what": "anion vacancy", "bonded_sites": ["La", "La", "Zr"], "nearest_dopant_A": 2.1}], "effective_polar_frequency_per_cm": 336, "ions'_part_of_the_permittivity_33": {"linear": 16.3, "between fields of ±1 MV/cm": 16.3}}}}, "changes": {"from": "ZrO2 with La on 6.25% of the cation sites and compensating vacancies on 1.56% of the O sites, stress-free", "the polar phase's mean static permittivity": {"r²SCAN+rVV10": 0.2, "r²SCAN": 0.3, "PBEsol": 0.4, "LDA": 0.3, "HSE06": 0.4, "methods_agree_on_the_sign": "too close to tell"}, "the polar phase's e33, in C/m²": {"r²SCAN+rVV10": -0.12, "r²SCAN": -0.13, "PBEsol": -0.1, "LDA": -0.15, "HSE06": -0.07, "methods_agree_on_the_sign": "yes"}, "the polar phase's d33 with its plane clamped, in pm/V": {"r²SCAN+rVV10": -0.67, "r²SCAN": -0.51, "PBEsol": -0.46, "LDA": -0.74, "HSE06": -0.24, "methods_agree_on_the_sign": "yes"}, "the tetragonal phase's mean static permittivity": {"r²SCAN+rVV10": -16.2, "r²SCAN": -15.9, "PBEsol": -10.2, "LDA": -6.0, "methods_agree_on_the_sign": "yes", "note": "In at least one method the other case's tetragonal cell is far from its pure phase."}, "the monoclinic phase's mean static permittivity": {"r²SCAN+rVV10": -0.3, "r²SCAN": -0.3, "PBEsol": -0.3, "LDA": -0.3, "HSE06": -0.1, "methods_agree_on_the_sign": "too close to tell"}}, "r²SCAN+rVV10_structure_of_the_polar_phase": {"cell_A": [[10.57, 0.0, 0.0], [0.0, 10.202, 0.0], [0.0, 0.0, 10.245]], "fractional_positions": {"La": "0.9989 0.0047 0.0027; 0.2483 0.2498 0.0029", "Zr": "0.9819 0.9922 0.4980; 0.0133 0.7572 0.7492; 0.0135 0.7545 0.2477; 0.9852 0.4891 0.9990; 0.9819 0.4956 0.5003; 0.0115 0.2622 0.7428; 0.0047 0.2694 0.2611; 0.7645 0.9906 0.7489; 0.7634 0.9896 0.2519; 0.7381 0.7588 0.0009; 0.7344 0.7604 0.5018; 0.7646 0.4923 0.7506; 0.7617 0.4936 0.2478; 0.7300 0.2573 0.9982; 0.7294 0.2567 0.4998; 0.4861 0.9839 0.9983; 0.4801 0.9923 0.4975; 0.5165 0.7589 0.7487; 0.5167 0.7556 0.2534; 0.4895 0.4950 0.9994; 0.4835 0.4943 0.4995; 0.5161 0.2587 0.7514; 0.5144 0.2584 0.2525; 0.2657 0.9866 0.7497; 0.2655 0.9788 0.2389; 0.2383 0.7515 0.9951; 0.2328 0.7593 0.4990; 0.2672 0.4943 0.7519; 0.2626 0.4915 0.2489; 0.2395 0.2667 0.5126", "O": "0.8657 0.8554 0.8721; 0.8823 0.8572 0.6245; 0.8655 0.8554 0.3768; 0.8776 0.8489 0.1304; 0.9311 0.5900 0.8180; 0.8169 0.5931 0.5705; 0.9346 0.5844 0.3183; 0.8158 0.5861 0.0695; 0.8626 0.3545 0.8729; 0.8823 0.3590 0.6208; 0.8573 0.3600 0.3759; 0.8856 0.3475 0.1217; 0.9208 0.0994 0.8051; 0.8124 0.0901 0.5661; 0.9258 0.0927 0.3208; 0.8071 0.0968 0.0789; 0.6176 0.8915 0.8730; 0.6319 0.8948 0.6224; 0.6136 0.8939 0.3741; 0.6334 0.8930 0.1237; 0.6820 0.6581 0.8212; 0.5670 0.6587 0.5697; 0.6850 0.6580 0.3234; 0.5716 0.6562 0.0757; 0.6179 0.3952 0.8743; 0.6330 0.3928 0.6246; 0.6109 0.3942 0.3743; 0.6380 0.3886 0.1249; 0.6749 0.1558 0.8228; 0.5614 0.1597 0.5695; 0.6741 0.1558 0.3234; 0.5504 0.1606 0.0688; 0.3719 0.8507 0.8711; 0.3836 0.8585 0.6226; 0.3661 0.8532 0.3750; 0.3895 0.8417 0.1263; 0.4326 0.5968 0.8232; 0.3168 0.5930 0.5727; 0.4311 0.5902 0.3231; 0.3141 0.5846 0.0676; 0.3771 0.3658 0.8672; 0.3833 0.3575 0.6237; 0.3590 0.3537 0.3753; 0.3954 0.3701 0.1336; 0.4247 0.0953 0.8213; 0.3128 0.0913 0.5672; 0.4153 0.0952 0.3169; 0.3048 0.0428 0.0482; 0.1251 0.8818 0.8666; 0.1320 0.8944 0.6203; 0.1147 0.8966 0.3710; 0.1407 0.8678 0.1289; 0.1800 0.6531 0.8193; 0.0650 0.6601 0.5694; 0.1803 0.6544 0.3253; 0.0641 0.6551 0.0668; 0.1105 0.3916 0.8707; 0.1347 0.3970 0.6265; 0.1165 0.3816 0.3812; 0.1206 0.3990 0.1334; 0.1637 0.1454 0.8081; 0.0663 0.1657 0.5490; 0.1479 0.1432 0.2129"}}, "run_times": ["one phase's search with PET-MAD, and its r²SCAN+rVV10 relaxations in our DFT code, 6 runs (95 atoms): 687 to 1,330 s each on 8 vCPUs (AMD EPYC, Intel Xeon).", "r²SCAN+rVV10 relaxations and responses to fields and strains, for 3 phases, in our DFT code (95 atoms): 5,570 s on 16 vCPUs (AMD EPYC 9755).", "the phases relaxed again in r²SCAN, in our DFT code, with steps from PET-MAD (95 atoms): 228 s on 8 vCPUs (AMD EPYC).", "r²SCAN relaxations and responses to fields and strains, for 3 phases, in our DFT code (95 atoms): 3,133 s on 16 vCPUs (Intel Xeon).", "the phases relaxed again in PBEsol, in our DFT code, with steps from PET-MAD (95 atoms): 295 s on 8 vCPUs (Intel Xeon).", "PBEsol relaxations and responses to fields and strains, for 3 phases, in our DFT code (95 atoms): 1,528 s on 16 vCPUs (AMD EPYC).", "the phases relaxed again in LDA, in our DFT code, with steps from PET-MAD (95 atoms): 190 s on 8 vCPUs (AMD EPYC).", "LDA relaxations and responses to fields and strains, for 3 phases, in our DFT code (95 atoms): 1,334 s on 16 vCPUs (Intel Xeon).", "HSE06 relaxations and responses to fields and strains, for 3 phases, in our DFT code (95 atoms): 21,291 s on 16 vCPUs (Intel Xeon 6975P-C)."]}